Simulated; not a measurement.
{"formula": "Ca2YW2O8(AsO4)", "space_group": "I4_1/a", "property": "thermal expansion", "method": {"name": "the quasi-harmonic approximation to first order (Grüneisen's relation), by finite displacements in r²SCAN", "program": "The DFT code for the forces and stresses, with our own scripts for the phonons and their sums", "known_error": "In our test of r²SCAN on 31 insulators without moments, mostly simple and all bonded in three dimensions, the mean coefficient near 300 K was typically 9% from the measured one, and nine in ten were within 20%, while the seven whose axes were compared, all uniaxial, were typically 1 × 10⁻⁶/K off along an axis and 4 at worst, which a crystal that expands more may exceed."}, "notes": ["The phonons are frozen waves at 2 special wavevectors, in supercells of up to 72 atoms, with the crystal pulled and pushed by up to 0.8%.", "The modes and the stiffness are kept as at 0 K, so above 300 K a real crystal's coefficient usually rises further than these do.", "The full quasi-harmonic approximation, which lets the crystal soften as it swells, tends to overshoot in insulators. Here the full approximation takes each frequency as a straight line in the strain. In our test on seven cubic crystals, a fifth to a third of its rise over the first-order value came from that simplification.", "The listed modes are at the volume of 0 K, and their Grüneisen parameters are for pressure from all sides. A single mode's is less sure than a group's, above all at a low frequency.", "Left out are defects, melting and other changes of phase, and any anharmonicity beyond the modes' shift with strain.", "A mean coefficient is over the directions, and at one temperature unless a range is named. The bulk moduli are Reuss's bound. Those at 0 and 300 K are the static lattice's at those temperatures' volumes, so they have only the softening that comes from swelling. The modes are grouped by frequency, and their Grüneisen parameters are weighted by heat capacity. Those, the thermal pressures and any compliances are at the volume of 0 K with zero-point motion, and the mean coefficient is the thermal pressure over three times the modulus there.", "Wavevectors q are in the reciprocal axes of the conventional cell.", "The values leave out spin–orbit coupling.", "The remaining notes are on the crystal's structure and ground state.", "In a wide-gap oxide of Ti, V, Nb, Ta, Mo or W, the gap in r²SCAN is typically 0 to 15% below the measured edge of absorption, by our tests."], "caution": "Some of these results are doubtful; see the notes after them.", "structure": {"origin_choice": 2, "cell": {"a": 5.144, "c": 33.953}, "sites": [["Ca", "8e", 0, 0.25, 0.4591], ["Y", "4a", 0, 0.25, 0.125], ["W", "8e", 0, 0.25, 0.2978], ["As", "4b", 0, 0.25, 0.625], ["O", "16f", 0.1345, 0.0089, 0.2665], ["O", "16f", 0.1592, 0.474, 0.071], ["O", "16f", 0.1852, 0.0427, 0.5976]], "relaxed_in": "r²SCAN", "starting_structure": "a measured one from the Crystallography Open Database"}, "values": {"mean_linear_expansion_at_300_K_1e-6_per_K": 11.0, "expansion_by_axis_at_300_K_1e-6_per_K": {"a": 8.3, "b": 8.3, "c": 16.4}, "thermal_pressure_by_axis_at_300_K_MPa_per_K": {"a": 3.4, "b": 3.4, "c": 3.6}, "compliances_at_0_K_per_TPa": {"S11 + S12": 4.45, "S13": -1.92, "S33": 8.13}, "mean_linear_expansion_by_temperature_1e-6_per_K": {"100 K": 6.3, "200 K": 9.6, "300 K": 11.0, "400 K": 11.7, "500 K": 12.1, "700 K": 12.5, "1000 K": 12.8, "1300 K": null}, "mean_linear_expansion_from_300_to_1000_K_1e-6_per_K": 12.3, "fully_quasi_harmonic_expansion_at_300_K_1e-6_per_K": 11.8, "mean_gruneisen_parameter_at_300_K": 1.45, "mean_frequency_by_third_of_the_modes_cm-1": {"lowest": 140, "middle": 317, "highest": 696}, "gruneisen_parameter_by_third_of_the_modes": {"lowest": 2.1, "middle": 1.1, "highest": 0.8}, "part_of_mean_expansion_by_third_of_the_modes_1e-6_per_K": {"lowest": 6.8, "middle": 3.1, "highest": 1.1}, "thermal_pressure_at_300_K_MPa_per_K": 3.5, "zero_point_swelling_percent_of_volume": 0.73, "volume_at_300_K_Å3_per_atom": 12.65, "density_at_300_K_g_per_cm3": 5.86, "static_bulk_modulus_GPa": 110, "bulk_modulus_at_0_K_GPa": 107, "bulk_modulus_at_300_K_GPa": 103, "heat_capacity_at_constant_pressure_at_300_K_J_per_K_mol_atoms": 18.8, "specific_heat_at_300_K_J_per_g_K": 0.42, "calculated_wavevectors": [{"at": "q = (0, 0, 1)", "percent_of_zone": 50.0, "modes_as_cm-1_and_gruneisen_parameter": [[20, 5.0], [20, 5.0], [25, 3.4], [25, 3.4], [48, 2.6], [48, 2.6], [55, 3.4], [55, 3.4], [79, 2.2], [79, 2.2], [89, 2.6], [89, 2.6], [109, 2.2], [109, 2.2], [133, 1.9], [133, 1.9], [139, 1.7], [139, 1.7], [165, 0.9], [165, 0.9], [167, 2.9], [167, 2.9], [181, 1.42], [181, 1.42], [184, 1.08], [184, 1.08], [186, 1.18], [186, 1.18], [193, 1.15], [193, 1.15], [199, 1.44], [199, 1.44], [201, 1.82], [201, 1.82], [217, 2.65], [217, 2.65], [223, 1.77], [223, 1.77], [234, 1.16], [234, 1.16], [244, 1.99], [244, 1.99], [246, 1.99], [246, 1.99], [247, 1.0], [247, 1.0], [255, 1.27], [255, 1.27], [289, 0.67], [289, 0.67], [293, 0.85], [293, 0.85], [318, 1.3], [318, 1.3], [336, 1.07], [336, 1.07], [346, 0.49], [346, 0.49], [357, 0.63], [357, 0.63], [365, 1.55], [365, 1.55], [368, 0.43], [368, 0.43], [372, 0.47], [372, 0.47], [404, 0.86], [404, 0.86], [405, 1.36], [405, 1.36], [415, 0.77], [415, 0.77], [426, 1.28], [426, 1.28], [428, 0.8], [428, 0.8], [433, 1.03], [433, 1.03], [452, 0.98], [452, 0.98], [481, 1.23], [481, 1.23], [521, 1.05], [521, 1.05], [728, 0.54], [728, 0.54], [728, 0.54], [728, 0.54], [778, 0.61], [778, 0.61], [778, 0.61], [778, 0.61], [789, 0.57], [789, 0.57], [793, 0.54], [793, 0.54], [810, 0.44], [810, 0.44], [818, 0.37], [818, 0.37], [847, 0.44], [847, 0.44], [859, 0.48], [859, 0.48], [926, 0.31], [926, 0.31], [936, 0.35], [936, 0.35]]}, {"at": "q = (1/2, 0, 1/2)", "percent_of_zone": 50.0, "modes_as_cm-1_and_gruneisen_parameter": [[65, 2.4], [68, 2.7], [73, 2.4], [77, 2.9], [83, 2.2], [88, 2.0], [94, 2.0], [94, 1.9], [103, 1.9], [108, 1.6], [117, 1.2], [117, 1.2], [128, 2.0], [136, 2.6], [138, 3.0], [142, 2.3], [151, 1.4], [152, 1.4], [154, 1.4], [158, 1.6], [162, 1.4], [164, 2.2], [167, 2.5], [170, 1.53], [172, 2.26], [180, 2.31], [183, 2.1], [188, 2.03], [194, 1.83], [194, 1.79], [203, 1.16], [208, 1.28], [208, 2.03], [210, 2.34], [222, 1.12], [222, 1.13], [225, 1.9], [227, 1.56], [231, 1.11], [237, 1.87], [249, 0.59], [249, 1.28], [251, 1.49], [256, 1.24], [258, 1.63], [262, 0.93], [267, 0.86], [269, 0.76], [275, 1.27], [277, 0.72], [281, 1.78], [289, 1.53], [301, 0.65], [312, 0.72], [315, 0.5], [329, 0.71], [331, 0.66], [340, 1.0], [342, 0.87], [349, 0.87], [349, 0.79], [362, 0.96], [364, 0.84], [374, 0.83], [381, 1.03], [381, 1.07], [395, 1.11], [397, 0.82], [399, 1.23], [413, 1.01], [426, 1.13], [427, 0.69], [428, 0.65], [430, 0.99], [432, 1.13], [441, 1.2], [448, 1.21], [451, 1.16], [454, 1.09], [455, 1.06], [466, 0.95], [466, 0.91], [470, 0.75], [471, 0.77], [732, 0.57], [733, 0.58], [755, 0.57], [755, 0.57], [768, 0.57], [770, 0.53], [773, 0.55], [778, 0.56], [780, 0.47], [781, 0.52], [783, 0.52], [792, 0.45], [801, 0.5], [801, 0.51], [810, 0.36], [825, 0.45], [826, 0.46], [867, 0.46], [867, 0.46], [906, 0.37], [918, 0.33], [926, 0.35], [926, 0.35], [928, 0.37]]}]}, "measured": ["Measured: density 5.95 g/cm³ (paraniite-(Y), single crystal, calculated from X-ray cell).", "Measured: volume 12.41 Å³/atom (293 K, diffraction)."], "ground_state": {"method": "r²SCAN", "program": "dft", "energy_above_hull_meV_per_atom": 0, "magnetic_order": "none"}, "notes_on_the_results": {"notes": ["As a check, a set that samples the zone more coarsely (one special wavevector, in a supercell of 72 atoms) gives a mean coefficient of 10.1 × 10⁻⁶/K and a mean Grüneisen parameter of 1.32, both at 300 K. Along an axis the two sets' coefficients differ by up to 1.4 × 10⁻⁶/K. Both sets were chosen by the learned potentials PET-OMAD and PET-MAD, which give 9.3 and 10.6 × 10⁻⁶/K for the mean coefficient at 300 K, on structures that the potentials relaxed and DFT didn't.", "By 1300 K its length along an axis has changed by over 1.7%, beyond which this first-order theory isn't trusted. At face value, and if the crystal stays solid, its mean coefficient is 12.9 × 10⁻⁶/K at 1300 K, which isn't counted as a result.", "In the coarser set of wavevectors, the Grüneisen parameters of the groups of modes differ by up to 0.32, and their mean frequencies by up to 4%.", "No mode at these wavevectors has a negative Grüneisen parameter.", "In DFT the crystal has no imaginary mode at the wavevectors that were calculated for these numbers, near the volume that zero-point motion gives it. It is stable throughout the zone in the learned potentials PET-OMAD, PET-MAD and PET-OMat, on structures that the potentials relaxed and DFT didn't.", "A separate calculation of its harmonic spectrum, by frozen waves, found no imaginary mode at its own wavevectors."]}, "run_times": {"this_property": ["The learned potential PET-OMAD, relaxation, and quasi-harmonic phonons in supercells (36-atom unit cell): 3.4 min on 16 vCPUs (Intel Xeon).", "The learned potential PET-MAD, relaxation, and quasi-harmonic phonons in supercells (36-atom unit cell): 5.3 min on 16 vCPUs (AMD EPYC).", "The learned potential PET-OMat, relaxation, and quasi-harmonic phonons in supercells (36-atom unit cell): 3.8 min on 16 vCPUs (AMD EPYC).", "r²SCAN single point, 32 runs (36 atoms, 49 k-points): 23 to 61 s each on 4 vCPUs, summing to 21 min.", "r²SCAN single point, 384 runs (72 atoms): from 12 s (12 k-points) to 1.7 min (25 k-points) on 16 vCPUs, summing to 4.3 h.", "Together these used 73 vCPU-hours."]}}